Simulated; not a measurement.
{"formula": "Ba3Mn2O8", "space_group": "R-3m", "property": "lattice thermal conductivity", "of": {"temperature_K": 600}, "method": {"name": "the phonons' Boltzmann equation with three-phonon, four-phonon and isotope scattering but none by spins, and wave-like tunnelling between branches, on forces from r²SCAN+U", "program": "The DFT code, phono3py 4.13 and FourPhonon 1.3, with our own scripts for the force constants", "known_error": "In our tests near 300 K, some in PBEsol, crystals that were too anharmonic for this method or had imaginary modes came out at 0.3 to 4 times the measured value."}, "notes": ["The forces are those of the antiferromagnetic state that was calculated, at 0 K. Heat that the spins carry is left out, and so is their scattering of phonons. That scattering would lower the lattice's part, above all where the spins are disordered. In our test at 300 K, MnF₂, MnO and MnTe, and NiO and Fe₂O₃ with a U, came out at 0.7 to 1.4 times their measured conductivities, but Cr₂O₃ at 3.4 times.", "An element's sites are numbered in the order in which the structure lists them.", "Wavevectors q are in the reciprocal axes of the conventional cell.", "The remaining notes are on the crystal's structure and ground state.", "In our tests on oxides, the gap in r²SCAN with a U missed measured ones by 0.5 eV on average, and was about as often too wide as too narrow.", "r²SCAN+U can choose the wrong magnetic order, or give one to a crystal that really has none."], "caution": "Some of these results are doubtful; see the notes after them.", "values": {"conductivity_W_per_m_K": null}, "structure": {"cell": {"a": 5.718, "c": 21.442}, "sites": [["Ba", "3a", 0, 0, 0], ["Ba", "6c", 0, 0, 0.2069], ["Mn", "6c", 0, 0, 0.4071], ["O", "6c", 0, 0, 0.329], ["O", "18h", 0.1608, 0.8392, 0.5657]], "relaxed_in": "r²SCAN+U (U = 1.7 eV on Mn)", "starting_structure": "a measured one from the Crystallography Open Database"}, "ground_state": {"method": "r²SCAN+U", "program": "dft", "energy_above_hull_meV_per_atom": 0, "magnetic_order": "antiferromagnetic"}, "notes_on_the_results": {"notes": ["The conductivity isn't settled, since at 600 K the calculated widths of its phonons are on average 16.9% of their frequencies, counting none as over 100%, and we trust this perturbation theory only up to 8%. Without four-phonon scattering, whose calculated rates are unsure once they are so high, the mean width would be 6.5%. The fitted force constants give no imaginary phonon.", "The solution itself came to 0.70 W/(m K), as a mean over directions. That and the figures below may be far off, and count as no values. In our tests, crystals that were too anharmonic mostly came out at 0.4 to 0.9 times their measured conductivities, but CuI at 4 times. The force constants were fitted to the forces in 88 randomly displaced supercells, with Born charges found by perturbation theory with PBEsol+U, on the crystal as relaxed in that, with a U of 3.9 eV on Mn.", "By direction, the solution came to 0.68 W/(m K) in the plane of a and b, and 0.73 along c.", "The heat capacity is 2.47 MJ/(m³ K). In displacements as large as classical thermal motion's, the cubic forces are 25% of the harmonic ones. The strongest bonds set that figure, which says little of a loosely held atom. Over all the modes, most of which carry little heat, the phonons' widths are on average 16.9% of their frequencies, and would be 6.5% without four-phonon scattering. Four-phonon collisions make 47% of the scattering of those that carry the heat.", "Half of the heat is carried by phonons below 71 cm⁻¹, and nine tenths below 374, in a spectrum that reaches 892 and whose widest gap runs from 401 to 752. Half is carried by free paths of over 0.84 nm, in modes that hold 2.2% of the heat capacity. Half is carried by phonons that are faster than 2.0 km/s, and half by those that live longer than 0.48 ps. These medians follow whichever modes still carry the heat, so more scattering can raise them.", "By frequency, in steps of 100 cm⁻¹ from zero, the shares of the heat are 64, 16, 1, 11, 0, 0, 0 and 4%, with 4% above 800. By branch, counted from the lowest at each wavevector, the first 6 carry 7, 31, 5, 6, 8 and 5%, and the other 33 together 39%.", "These are the 8 modes with the largest shares of the heat on this mesh of 729 wavevectors, each with its number of equivalent wavevectors, its frequency, speed and lifetime, and their joint share: branch 2 at q = (1/9, 0, 0), ×6, 20 cm⁻¹, 2.6 km/s, 11 ps, 10.2%; branch 2 at q = (0, 1/9, 1/3), ×6, 24 cm⁻¹, 2.5 km/s, 6.6 ps, 4.4%; branch 2 at q = (1/9, 0, 1/3), ×6, 25 cm⁻¹, 2.6 km/s, 4.9 ps, 3.5%; branch 2 at q = (1/9, 1/9, 1/3), ×12, 36 cm⁻¹, 2.4 km/s, 1.9 ps, 1.8%; branch 1 at q = (1/9, 0, 0), ×6, 17 cm⁻¹, 2.2 km/s, 2.4 ps, 1.5%; branch 2 at q = (0, 0, 1/3), ×2, 13 cm⁻¹, 2.6 km/s, 7.8 ps, 1.5%; branch 1 at q = (0, 0, 1/3), ×2, 13 cm⁻¹, 2.6 km/s, 7.8 ps, 1.5%; branch 2 at q = (2/9, 0, 0), ×6, 39 cm⁻¹, 2.5 km/s, 2.9 ps, 1.4%. The modes nearest Γ also stand for the longer waves that the mesh misses, so their shares, and those of the lowest frequencies, depend on the mesh. The four-phonon rates are sampled at random, so the lifetime and share of a mode that is scattered mostly that way can be far off.", "It would be 70% higher without four-phonon scattering, the same with one isotope of each element, and the same by relaxation times. Tunnelling between modes gives 62% of it, or 0.43 W/(m K), which is left out of the shares of the heat above. Our own correction for the longest sound waves, which phono3py's mesh samples poorly, gives 4% of the conductivity. In grains of 100 nm, whose walls scatter every phonon, it is 0.68 W/(m K), or 97% as much. Of the heat in those grains, tunnelling aside, half is carried below 75 cm⁻¹ and nine tenths below 379, and the lowest three branches carry 39%. With the bulk crystal's tunnelling, the conductivity within such a grain is 0.66 W/(m K) along a, 0.66 along b and 0.72 along c. Tunnelling isn't calculated again for the mean values without four-phonon scattering, with one isotope of each element and in grains, but is held at 0.43 W/(m K).", "By the fitted force constants, the lowest optical mode at Γ is 43 cm⁻¹, moving the atoms mostly perpendicular to c, with 62% of its kinetic energy on Ba (58% on Ba1) and 35% on O (29% on O1); and the lowest mode of the waves that double the cell, at q = (0, 0, 3/2), is 26 cm⁻¹, moving the atoms mostly perpendicular to c, with 61% of its kinetic energy on Ba (61% on Ba1) and 37% on O (30% on O1). Under 40 cm⁻¹ the fit can be off by tens of cm⁻¹, and can hide a weak instability.", "At 600 K its phonons are strongly damped. Heat then also shifts their frequencies, which is left out, and can change the value by a third or more.", "A separate calculation of its harmonic spectrum, by frozen waves, found no imaginary mode at its own wavevectors."]}, "run_times": {"this_property": ["Drawing of randomly displaced supercells: 1 s on 4 vCPUs (AMD EPYC).", "r²SCAN+U single point, 81 runs (spin-polarised): from 22 s (39 atoms, 6 k-points) to 4.3 min (65 atoms, 2×2×2 k-mesh) on 4 vCPUs, summing to 89 min.", "r²SCAN+U single point, 6 runs (65 atoms, 2×2×2 k-mesh, spin-polarised): 4 s each on one H100 GPU, summing to 22 s.", "r²SCAN+U single point, 5 runs (spin-polarised): from 20 s (65 atoms, 6 k-points) to 99 s (65 atoms, 9 k-points) on 16 vCPUs, summing to 3.3 min.", "PBEsol+U single point, 5 runs (13 atoms, spin-polarised): from 6 s (36 k-points, light settings) to 60 s (196 k-points) on 4 vCPUs, summing to 1.9 min.", "PBEsol+U search for the lowest filling of the orbitals, 2 runs (13 atoms, 16 k-points, spin-polarised, light settings): 5 s each on 4 vCPUs.", "PBEsol+U relaxation (13 atoms, 4×4×4 k-mesh, spin-polarised, 6 steps): 24 s on 4 vCPUs (Intel Xeon 6975P-C).", "PBEsol+U single point with band energies, 3 runs (13 atoms, 196 k-points, spin-polarised): from 34 s (bands at 22 k-points) to 45 s (bands at 52 k-points) on 4 vCPUs (Intel Xeon Platinum 8488C), summing to 1.9 min.", "PBEsol+U DFPT permittivity and Born charges with their ground state (13 atoms, 108 k-points, 144-point k-mesh for the field's response in a reduced basis, 600-point k-mesh for the sum of the electric susceptibility, spin-polarised): 5.1 min on 4 vCPUs (AMD EPYC 9R45).", "phono3py and FourPhonon, phonon Boltzmann transport with three-phonon scattering and randomly sampled four-phonon processes, after a fit of force constants to given forces (13 atoms, 729 three-phonon q-points): 4.2 min on 16 vCPUs (AMD EPYC).", "Together these used 8.5 vCPU-hours and 22 s of an H100."]}}